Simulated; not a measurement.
{"formula": "SrCa2Sn3Te6", "space_group": "C2/m", "property": "Mössbauer parameters", "of": {"nucleus": "119Sn"}, "method": {"name": "r²SCAN+rVV10", "program": "dft", "known_error": "In our tests its isomer shifts missed 27 measured ones by 0.12 mm/s on average, and its splittings were typically a quarter off, and too large for tin(II)."}, "notes": ["The parameters are for atoms at rest. Velocities are for the γ ray of 23.87 keV. The splitting has the sign of eQVzz, for the excited level's tabulated quadrupole moment Q of −132 mb (Stone, IAEA, INDC(NDS)-0833, 2021). A site's number counts its element's sites in the structure's order.", "The isomer shift is against CaSnO₃ or SnO₂, from the density at the nucleus by a straight line that is fitted to the measured shifts of 27 sites. How well it ranks similar crystals hasn't been tested.", "Spin–orbit coupling is left out, which can move the gradients at and beside Sn and Te. In our tests it moved some heavy elements' by next to nothing, and Bi's in Bi₂Se₃ by over half.", "Where the asymmetry is near 1, the signs and Vzz's axis say little.", "The remaining notes are on the crystal's structure and ground state.", "The gap in r²SCAN+rVV10 is typically 20 to 30% too narrow, by our tests.", "With spin–orbit coupling a gap in r²SCAN+rVV10 is usually too narrow, so it needn't be nearer the real one than the gap without."], "structure": {"cell": {"a": 19.835, "b": 4.532, "c": 9.125, "beta": 103.71}, "sites": [["Sr", "2a", 0, 0, 0], ["Ca", "4i", 0.3321, 0, 0.6644], ["Sn", "2c", 0, 0, 0.5], ["Sn", "4i", 0.3328, 0, 0.168], ["Te", "4i", 0.1669, 0, 0.5839], ["Te", "4i", 0.1708, 0, 0.088], ["Te", "4i", 0.4974, 0, 0.7406]], "relaxed_in": "r²SCAN+rVV10", "starting_structure": "a calculated one from the Alexandria database"}, "values": {"sites": {"Sn1": {"isomer_shift_mm_per_s": 3.82, "quadrupole_splitting_mm_per_s": -0.22, "Vzz_1e21_V_per_m2": 2.59, "asymmetry": 0.48, "Vzz_axis": "along a"}, "Sn2": {"isomer_shift_mm_per_s": 3.81, "quadrupole_splitting_mm_per_s": 0.16, "Vzz_1e21_V_per_m2": -1.73, "asymmetry": 0.94, "Vzz_axis": "at 16° to its shortest bond (to Te)"}}, "mean_isomer_shift_mm_per_s": 3.81}, "ground_state": {"method": "r²SCAN+rVV10", "program": "dft", "energy_above_hull_meV_per_atom": 58, "magnetic_order": "none"}, "notes_on_the_results": {"notes": ["By Löwdin's projections, Sn1's valence shell holds 1.93 s and 1.80 p electrons, of which the p orbital along the axis of Vzz holds 0.58 electrons, and the two across it 0.61 each on average; Sn2's valence shell holds 1.93 s and 1.78 p electrons, of which the p orbital along the axis of Vzz holds 0.60 electrons, and the two across it 0.59 each on average. These counts move charge from anions to cations, so they compare only between sites with like neighbours, and to about 0.03 electron. In our tests an imbalance of under 0.2 electron followed the gradient poorly. In a few test crystals an s electron was worth about +3.6 mm/s of shift, and a p electron −0.4."]}, "run_times": {"this_property": ["r²SCAN+rVV10 single point with electric field gradients (12 atoms, 96 k-points): 13 s on 16 vCPUs (AMD EPYC).", "r²SCAN+rVV10 single point (12 atoms, 96 k-points): 20 s on 16 vCPUs (AMD EPYC).", "Together these used 8.8 vCPU-minutes."]}}